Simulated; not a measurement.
{"formula": "KZnBe3F9", "space_group": "P-6c2", "property": "orbital make-up of the electronic states", "method": {"name": "r²SCAN, with Löwdin's projections of the states", "program": "our DFT code", "known_error": "In our tests on 61 crystals, our DFT code and VASP agreed within 0.05 eV on a centre and 1 point on a share nine times in ten, but another choice of orbitals often changes a share by 10 to 60% of itself, and typically moves a centre by 0.1 eV, or by 0.3 for an early metal's d and 0.7 for a metal's p."}, "notes": ["Our DFT code projects the states on free atoms' orbitals, made orthogonal by Löwdin's method, and our own script averages over energy, so counts and shares are approximate.", "A shell's centre is the mean energy of the middle 80% of its filled states, over all its element's atoms, and its marks are the means around their 10% and 90% points. Its count includes its share of the bonds, so a formally empty shell has one too.", "What a shell has below the lowest energy that is counted, as in the 2s bands of N, O and F, is left out, so its count can be short.", "In our tests against measurement (in arXiv:1505.05245 and arXiv:2007.11150), r²SCAN put the d states of Zn and Cd 1.6 to 3.2 eV too high.", "Energies are from the valence-band top, and states are counted down to −12 eV, or −17 for K 3p and Zn 3d. A shell may have gaps between its marks, so its centre is a mean and needn't be a level. Weight in a distant band can pull a mark far out, and the centre too.", "The shares of the highest filled and the lowest empty state are means over any states that are degenerate with them. Those within 0.3 eV can differ, since a flatter band nearby can outweigh that state.", "The remaining notes are on the crystal's structure and ground state.", "The gap of a halide in r²SCAN is typically 25 to 35% too narrow, by our tests."], "caution": "Some of these results are doubtful; see the notes after them.", "values": {"filled_shells": {"K 3p": {"electrons_per_atom": 6.0, "centre_eV": -9.67, "lower_mark_eV": -9.8, "upper_mark_eV": -9.6}, "Zn 3d": {"electrons_per_atom": 10.0, "centre_eV": -2.06, "lower_mark_eV": -4.0, "upper_mark_eV": -0.1}, "F 2p": {"electrons_per_atom": 5.7, "centre_eV": -2.41, "lower_mark_eV": -4.6, "upper_mark_eV": -0.9}}, "shares_within_0.3_eV_of_the_valence_band_top_percent": {"F 2p": 53, "Zn 3d": 45, "the rest": 2}, "shares_within_0.3_eV_of_the_conduction_band_bottom_percent": {"F 2p": 3, "the rest": 97}, "shares_of_the_highest_filled_state_percent": {"F 2p": 56, "Zn 3d": 42, "the rest": 2}, "shares_of_the_lowest_empty_state_percent": {"F 2p": 2, "the rest": 98}}, "structure": {"cell": {"a": 6.566, "c": 9.635}, "sites": [["K", "2a", 0, 0, 0], ["Zn", "2c", "1/3", "2/3", 0], ["Be", "6k", 0.4475, 0.0555, 0.25], ["F", "6k", 0.4237, 0.2833, 0.25], ["F", "12l", 0.0822, 0.4094, 0.1182]], "relaxed_in": "r²SCAN", "starting_structure": "a measured one from the Crystallography Open Database"}, "ground_state": {"method": "r²SCAN", "program": "our DFT code", "energy_above_hull_meV_per_atom": 0, "magnetic_order": "none"}, "notes_on_the_results": {"notes": ["The highest energy at which K 3p holds most of the states is −9.62 eV, and the next band begins 4.15 eV above that.", "The rest of the states lies in shells that aren't named, such as most elements' outer s, or in no orbital, as between the atoms. At the conduction-band bottom it is so large that the named shells are a poor description. Most metals' empty p shells aren't projected on, so their neighbours' counts and shares take in part of that weight."]}, "run_times": {"this_property": ["Our DFT code, r²SCAN single point with density of states (28 atoms, 75 k-points, 600-point k-mesh for the density of states): 33 s on 16 vCPUs (AMD EPYC)."]}}